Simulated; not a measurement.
{"formula": "Ca2PtCu3Ge4", "space_group": "P-4m2", "property": "plasma frequency and Fermi velocity", "method": {"name": "r²SCAN", "program": "The DFT code and BoltzTraP2 26.3.1", "known_error": "In our tests on 28 metals, its plasma frequencies missed the measured ones by 13% in the median and were mostly too high, most of all in the magnets Fe and FeSn, at 1.7 and 2.6 times the measured."}, "notes": ["BoltzTraP2 interpolated the bands from 1887 irreducible k-points. The sums over the Fermi surface are at 300 K, without spin–orbit coupling. The plasma frequency is Drude's, unscreened. All electrons are taken to have one mean free path λ, which isn't calculated. Correlations that make electrons heavier are left out."], "structure": {"cell": {"a": 4.188, "c": 10.069}, "sites": [["Ca", "2g", 0, 0.5, 0.25], ["Pt", "1a", 0, 0, 0], ["Cu", "1b", 0.5, 0.5, 0], ["Cu", "2g", 0, 0.5, 0.6302], ["Ge", "1c", 0.5, 0.5, 0.5], ["Ge", "1d", 0, 0, 0.5], ["Ge", "2g", 0, 0.5, 0.867]], "relaxed_in": "r²SCAN", "starting_structure": "a calculated one from the Alexandria database"}, "values": {"plasma_frequency_eV": 5.57, "rms_fermi_velocity_1e5_m_per_s": 7.12, "resistivity_times_mean_free_path_1e-16_ohm_m2": 12.0, "lowest_plasma_frequency_eV": 4.06, "highest_plasma_frequency_eV": 6.18, "resistivity_times_mean_free_path_along_best_axis_1e-16_ohm_m2": 9.79, "resistivity_times_mean_free_path_along_worst_axis_1e-16_ohm_m2": 21.8}, "ground_state": {"method": "r²SCAN", "program": "dft", "energy_above_hull_meV_per_atom": 46, "magnetic_order": "none"}, "notes_on_the_results": {"notes": ["The plasma frequency is 6.18 eV in the ab plane and 4.06 along c, with a root mean square of 5.57. On their own k-mesh, these sums have 0.41 states per eV and atom at the Fermi level.", "The resistivity times λ is 9.79 × 10⁻¹⁶ Ω m² in the ab plane and 21.8 along c, with a harmonic mean of 12.0."]}, "run_times": {"this_property": ["r²SCAN single point with band energies (10 atoms, 256 k-points, bands at 50 k-points): 21 s on 4 vCPUs (AMD EPYC).", "r²SCAN single point with band energies, 9 runs (10 atoms, 256 k-points): from 16 s (bands at 126 k-points) to 38 s (bands at 944 k-points) on 16 vCPUs, summing to 4.4 min.", "BoltzTraP2, band interpolation and Boltzmann transport, 5 runs (10 atoms, 6 bands): from 7 s (50 irreducible k-points) to 30 s (1,887 irreducible k-points) on 4 vCPUs (AMD EPYC), summing to 63 s.", "Together these used 76 vCPU-minutes."]}}